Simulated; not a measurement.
{"formula": "Mg2VO4", "space_group": "I4_1/amd", "property": "barrier to an ion's migration", "of": {"ion": "Mg", "charge": 2, "mechanism": "interstitial", "path": "the easiest"}, "method": {"name": "r²SCAN+U (U = 1 eV on V) in a supercell, on paths from nudged elastic bands in the learned potential PET-OMat", "program": "The DFT code, with UPET 0.3.1 and ASE 3.30 for the paths", "known_error": "For insulators' own interstitials we have compared only four barriers with measurements, and plain r²SCAN was 0.2 to 0.4 eV too low for F in three fluorites, and 0.06 for Ag in AgBr; none of those tests was on a magnet."}, "notes": ["Within one search, any second potential only recalculates the energies, with no atom moved, and its figures aren't given here.", "The remaining notes are on the crystal's structure and ground state.", "A real form can lie above another if it is made at high pressure or temperature. DFT can also misrank two forms, as r²SCAN puts rutile above anatase, and hcp Co above bcc.", "r²SCAN+U can choose the wrong magnetic order, or give one to a crystal that really has none.", "A U can give moments to a compound with one d electron that really has none, as it does the metal SrVO₃, and VO₂, whose ions really pair."], "caution": "The crystal's structure or ground state is in some doubt; see the notes after the results.", "structure": {"origin_choice": 2, "cell": {"a": 5.84, "c": 8.467}, "sites": [["Mg", "8c", 0, 0, 0], ["V", "4b", 0, 0.25, 0.375], ["O", "16h", 0, 0.0018, 0.2454]], "relaxed_in": "r²SCAN+U (U = 1 eV on V)", "starting_structure": "a calculated one from the Materials Project"}, "values": {"barrier_eV": null}, "ground_state": {"method": "r²SCAN+U", "program": "dft", "energy_above_hull_meV_per_atom": 43, "magnetic_order": "ferromagnetic", "kind_of_order_is_decided_in_this_method": false}, "notes_on_the_results": {"notes": ["No barrier is given, since with the charge of Mg as a simple ion, the supercell of one of the interstitial's forms has no gap left, so either that isn't its charge or the supercell is too small.", "The search ran in the learned potential PET-OMat, in a supercell of 56 atoms that repeats every 8.3 Å, with the crystal's lattice held. The interstitial is made by adding Mg²⁺, against a uniform background charge.", "As the potential relaxes it in this supercell, without DFT, the interstitial can rest in several forms. The lowest turned up only along one of the paths, and is at (0.00, 0.03, 0.44), with 4 O at 1.86 to 2.16 Å, 1 more O at 2.20 Å and 2 V at 2.56 Å (1 atom of V has moved 1.5 Å). Form A, which is 0.93 eV higher, is at (0.50, 0.00, 0.00), with 6 O at 2.04 to 2.08 Å and 2 V at 2.31 Å. Form B, which is 1.84 eV higher, is a pair of Mg atoms 2.64 Å apart that share one Mg site. In r²SCAN+U, the form that turned up along a path is the lowest, and form B is 1.29 eV higher.", "Energies are counted from the interstitial's lowest form, and the potential's values, in the same supercell, are in brackets. Those values, all of the potential's other figures below and the lengths of the hops come from structures that the potential relaxed and DFT didn't. The interstitial's hop calculated in r²SCAN+U is one from form A to form B, in which 2 atoms move together, by 2.35 and 1.24 Å, with its saddle at 1.63 eV (2.01).", "DFT's steps broke off before they had settled the saddle at 1.63 eV, so that energy is only the last step's, and is no result. The potential's own energies, on structures that it relaxed and DFT didn't, give 2.01 eV in this supercell. Taken as they stand, DFT's give a path along a, or along a like direction in a separate row at 1.63 eV. That figure comes from a run that broke down, so it is no result.", "The potential's own figures are also in doubt, since the interstitial's forms shift against each other by 0.36 eV between supercells of 56 and 224 atoms.", "The remaining notes are on the crystal's structure and ground state.", "Another structure of this formula, one built by analogy in space group Imma, lies 29 meV per atom below the crystal.", "The magnetic order is undecided, since the lowest states are too close to rank with confidence.", "The gap depends on the order: in r²SCAN+U and on the same k-points, another state, with opposed spins and no net moment, has a gap that is 0.11 eV wider."]}, "run_times": {"this_property": ["The learned potential PET-OMat, relaxations and nudged elastic bands for an interstitial's hops, then single points of the smaller cell in MACE-MPA-0 (57 atoms, at least 7 paths, minima and saddles relaxed again with 225 atoms): 51 min on 16 vCPUs (AMD EPYC).", "The learned potential PET-OMat, finite-difference Hessian to precondition DFT's steps, 3 runs (57 atoms): 37 to 39 s each on 4 vCPUs (Intel Xeon), summing to 1.9 min.", "r²SCAN+U single point, 28 runs (57 atoms, 8 k-points, spin-polarised, charged cell): 28 s to 2.4 min each on 16 vCPUs (AMD EPYC), summing to 27 min.", "Together these used 21 vCPU-hours."]}}